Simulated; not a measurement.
{"property": "adsorption energy beyond DFT", "adsorbate": "SiCl4", "adsorbate_name": "silicon tetrachloride", "adsorbate_formula": "Cl4Si", "surface": "Ru(0001), with a full layer of H in fcc hollows", "series": ["Adsorption of the chlorosilanes on Ru(0001), with a full layer of H in fcc hollows, changing the number of Cl", "Adsorption of the methylchlorosilanes on Ru(0001), with a full layer of H in fcc hollows, changing the number of Cl", "Adsorption of the compounds SiX4 on Ru(0001), with a full layer of H in fcc hollows, changing the ligands", "Adsorption of the compounds MCl4 on Ru(0001), with a full layer of H in fcc hollows, changing the central atom M", "Adsorption of SiCl4 on Ru(0001), changing how the surface is ended"], "definition": "The energy of the slab with one adsorbate, less those of the relaxed clean slab and the free adsorbate, so that a negative one means binding. It has no zero-point, thermal or spin–orbit term.", "slab": "The slab was cut from the bulk crystal, with 4 atomic layers. The lowest 2 are held at the bulk's places. Its cell has 64 Ru and 16 H, and one adsorbate on one side, which is 0.99 per nm².", "structures": "A value beyond DFT is from single points on r²SCAN+rVV10's lattice and structures, and not at its own minimum. The structure with the adsorbate is the lowest found in which it stays whole, from poses that learned potentials proposed. No atom of it is within bonding distance of the surface, and it has no ordinary hydrogen bond.", "methods": {"RPA": "Exact exchange and the RPA's correlation on PBEsol's orbitals, with PAW, cutoffs of 570 eV for the orbitals and 200 eV for the response, and the DFT code's own corrections for that cutoff and for the mesh. It takes the whole slab, without spin, in a cell 26 Å high, with a shifted 2×2 mesh, and the free adsorbate in a box. The slab has Fermi–Dirac smearing of 0.1 eV.", "the functionals": "Plane-wave PAW DFT, with a dipole correction and Gaussian smearing of 0.2 eV, extrapolated to none. r²SCAN+rVV10 relaxed the slabs at a cutoff of 570 eV with a shifted 2×2 mesh, and their energies are single points with a shifted 3×3 mesh. rev-vdW-DF2 and vdW-DF2 each relaxed the lowest structure and its references again, with no search of its own (so a looser form may be lower in it) and with the slab scaled to its own lattice, at 510 eV (570 for vdW-DF2). The free adsorbate is in a box, at Γ with 0.01 eV of smearing. The DFT code's cutoffs are the middle of a smooth edge, and its single points have its search for lower electronic states. The slab's runs have no spin."}, "known_errors": {"beyond DFT": "This sort of face and adsorbate is unchecked against measurements. Against 16 measured energies of NH₃ and small organic molecules on Cu, Ag, Au and Pt, RPA erred by 0.12 eV (18%) on average, and missed our marks for changes between like cases; r²SCAN+rVV10 erred by 0.22 eV (31%) in the same cases. In tests of convergence alone, a finer mesh or a higher response cutoff moved the RPA by 0.01 eV (1%) on average.", "the functionals": "This sort of face wasn't checked against measurements. On others r²SCAN+rVV10 mostly bound small adsorbates too strongly, with mean errors of 23% for atoms, radicals and CO on bare metals, 31% for other molecules there and 41% on bare conducting compounds. Against the RPA on its own structures, on Cu, Ru, Mo and TiN, r²SCAN+rVV10 bound molecules more strongly by 0.42 eV on average (44%, in 38 cases), and atoms and radicals by 0.45 eV (12%, in 17). rev-vdW-DF2 did so by 21% and 13%. In 70 random cases, two searches that were at least as thorough as this one differed by over 0.05 eV in five (by up to 1.2 eV, or about 50%), and in a sixth only one of them found a minimum with the molecule whole. So a lower structure is missed in a few per cent or more. In 25 cases, 1.3 to 2 times the area moved the energy by 0.02 eV on average (1%), and 0.19 at most. On ten metallic faces two more held layers moved CO's and O's energies by 0.06 eV on average (2%), and by 0.13 at most."}, "adsorption_energy_eV": {"RPA": -0.35, "r²SCAN+rVV10": -0.44, "rev-vdW-DF2": -0.37, "vdW-DF2": -0.37}, "agreement": "All the methods agree on the sign.", "structure": {"about": "In Å, from the slab's nearest atom, with z along the outward normal.", "cell_ang": [[10.788, 0.0, 0.0], [-5.394, 9.343, 0.0], [0.0, 0.0, 28.0]], "adsorbate": ["Si 0.02 -3.11 3.53", "Cl -1.63 -4.07 2.86", "Cl 1.68 -4.07 2.86", "Cl 0.02 -1.21 2.86", "Cl 0.02 -3.11 5.56"], "nearest_atoms_of_the_slab": ["H 0.00 0.00 0.00", "H 2.71 -4.69 0.00", "H -2.71 -4.69 0.00", "H -1.35 -2.35 0.01", "H 0.00 -4.69 0.01", "H 1.35 -2.35 0.01", "Ru -1.35 -3.90 -1.03", "Ru 0.00 -1.57 -1.03", "Ru 1.34 -3.90 -1.03", "H 2.69 -0.02 0.01"]}, "run_times": ["the RPA on PBEsol's orbitals, in the DFT code (85 atoms): 256 s on one H100.", "the RPA on PBEsol's orbitals, in the DFT code (80 atoms): 214 s on one H200.", "the RPA on PBEsol's orbitals, for the free adsorbate, in the DFT code (5 atoms): 21 s on one H100."]}